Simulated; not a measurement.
{"subject": "Diffusion of one Mo adatom on bare InP(110)", "series": ["Adatoms on bare InP(110), in which the adatom changes", "Mo adatoms on bare faces of compounds and semiconductors, in which the substrate changes"], "substrate": "The cell has In₃₀P₃₀ and one adatom, in 12.49 × 11.77 Å at 90°, and is 24.3 Å high. The slab was cut from the bulk crystal, with 5 atomic layers and a bare, relaxed back. The lowest 2 are held. Its lattice constants are r²SCAN+rVV10's. The clean slab was relaxed in each semilocal method, also from one random shake, which found nothing lower by over 0.02 eV.", "method": {"r²SCAN+rVV10": "Plane-wave PAW in the DFT code, with a cutoff of 450 eV (the middle of a smooth one), 2 × 2 k-points shifted off Γ, Gaussian smearing of 0.01 eV extrapolated to zero, and a dipole correction. Spin is collinear, with a free moment. Each site and saddle is converged to 0.03 eV/Å on DFT's own forces, and each saddle's DFT curvature along its path is negative or nearly zero, unless a doubt says otherwise. Forces had an SCF tolerance of 1e-6 eV an atom, which is looser than the default. Each energy had the default, and the program's search for lower electronic states.", "rev-vdW-DF2": "Converged in the same way in the same cell, with a cutoff of 420 eV. Its points began at r²SCAN+rVV10's, and it had no search of its own for other sites or paths.", "PBEsol": "Converged in the same way in the same cell, with a cutoff of 420 eV. r²SCAN+rVV10's points didn't give its barriers, so it had a search of its own, from those paths.", "HSE06+D3(BJ)": "Single points on r²SCAN+rVV10's structures, at 420 eV, with the search for lower electronic states. D3 has its published weights, under which its coefficients can jump along a path, so the barriers are HSE06's without it. Only each route's highest saddle was repeated.", "search": "The learned potential PET-MAD-S v1.6.0 and then PET-OMat-S v1.0.0, corrected to this case's 210 r²SCAN+rVV10 points, proposed the structures. From 17 unlike places it found 5 sites and traced 11 paths between sites. Exchange with the surface's atoms isn't covered. Every energy here is DFT's, but which sites a saddle joins, and the stability of each point in other directions, rest on that corrected potential. Further rounds let routes stop at minima beneath the surface that lie above the lowest site, but DFT converged no lower route, so the sites and routes are the earlier rounds'.", "left_out": "The energies have no zero-point or thermal part, and no spin–orbit coupling. The cell is neutral, and the surface has no defects but those named."}, "known_errors": ["Against 87 measured barriers on flat faces, mostly of metals, r²SCAN+rVV10's median error is 26% (0.08 eV), more often too high than too low, which misses our mark of 20%. Between cases that share an adatom or a substrate and differ by over 0.1 eV, it has the right order in 169 of 186 pairs, with a mean error of 47% of the mean difference. The measurements have errors too, and those of different laboratories sometimes differ severalfold. Only 9 of them aren't on metals (Ge(001), Si(001), TiO2(110), graphene), and there the median error is 31% (0.09 eV), or 26% in PBEsol.", "Against 26 measured adsorption energies of metal atoms, nearly all on metals, r²SCAN+rVV10's median error is 26% (0.53 eV; always guessing the measured median gives 15%), and it binds too strongly in 21. That misses our mark of 10%.", "A harder search from other starts, begun on another potential, was made for 19 random cases of this sort (4 slower ones, on the less symmetric faces above all, had not ended, and may do worse). It changed 1 of 18 barriers by over 0.03 eV (+0.12 eV), and 3 more had a value in only one of the searches. Rearranged structures are only met by chance, and it met one over 0.1 eV below the usual search's lowest in 4 of those cases. In one its lowest site was 0.1 eV (3%) lower.", "Thicker or wider slabs of this sort weren't tried with an adatom."], "meanings": "An adsorption energy is from the clean slab and the free atom, and is negative where the atom binds. A barrier for hopping is the highest saddle on the lowest route that was found from the adatom's lowest site to a copy of it, less that site's energy. A structure counts as rearranged, and not as a site, if an atom of the slab has left its place, or if the adatom lies over 2 Å below where it would touch the slab from above (by covalent radii).", "doubts": ["Some of these results are doubtful; see the notes after them."], "energies_eV": {"barrier for hopping, in the easiest direction": {"r²SCAN+rVV10": 0.472, "rev-vdW-DF2": 1.129, "PBEsol": 0.993, "HSE06": 0.382}, "barrier for hopping, in any other direction": {"r²SCAN+rVV10": 1.322, "rev-vdW-DF2": 2.123, "PBEsol": 2.107, "HSE06": 1.054}, "adsorption energy": {"r²SCAN+rVV10": -2.732, "rev-vdW-DF2": -3.809, "PBEsol": -3.909, "HSE06+D3(BJ)": -2.833}, "adsorption energy in the rearranged structure": {"r²SCAN+rVV10": -3.691}}, "agreement_between_methods": ["They agree on the sign of each energy that more than one of them gives."], "routes_in_r²SCAN+rVV10": {"barrier for hopping, in the easiest direction": "The route runs along the [1-10] chains. On the corrected potential the route has 1 move, of 4.2 Å, and advances by (-4.2, 0.0) Å.", "barrier for hopping, in any other direction": "The route runs across the [1-10] chains. On the corrected potential the route has 4 moves, of 0.3, 0.3, 3.4 and 4.1 Å, and advances by (0.0, -5.9) Å."}, "sites_and_saddles_in_r²SCAN+rVV10": {"lowest site": {"nearest_neighbours_A": "1 P at 2.43, 2 P at 2.56, 1 In at 2.78, 1 In at 3.01, 1 In at 3.02, 1 In at 3.13", "height_over_the_clean_slab's_outermost_atom_A": -0.27, "most_displaced_atom_of_the_slab": "In, by 0.60 Å", "adatom's_Bader_charge_e": 0.59, "adatom's_Hirshfeld_moment_muB": 2.8, "cell's_moment_muB": 4.0, "highest_filled_and_lowest_empty_level_at_the_sampled_k_points_from_the_vacuum_eV": {"r²SCAN+rVV10": [-4.67, -3.9], "HSE06+D3(BJ)": [-4.86, -3.7]}, "atoms_around_the_adatom_A": "Mo 0.00 0.00 0.00; P 0.00 1.10 -2.16; P -1.96 -1.62 0.23; P 1.96 -1.63 0.22; In 0.00 2.77 0.15; In 2.12 -0.35 -2.11; In -2.12 -0.35 -2.11; In 0.00 -3.11 -0.37"}, "saddle of the hop in the easiest direction": {"energy_over_the_lowest_site_eV": 0.472, "nearest_neighbours_A": "1 P at 2.44, 1 P at 2.53, 1 In at 2.72, 1 In at 2.88", "height_over_the_clean_slab's_outermost_atom_A": -0.11, "most_displaced_atom_of_the_slab": "In, by 0.78 Å", "adatom's_Bader_charge_e": 0.58, "adatom's_Hirshfeld_moment_muB": 3.32, "cell's_moment_muB": 4.0, "highest_filled_and_lowest_empty_level_at_the_sampled_k_points_from_the_vacuum_eV": {"r²SCAN+rVV10": [-4.76, -3.76], "HSE06+D3(BJ)": [-4.94, -3.54]}, "adatom's_rough_share_of_the_motion_along_the_path": 0.76, "atoms_around_the_adatom_A": "Mo 0.00 0.00 0.00; P -1.04 0.40 -2.17; P 0.95 -2.34 -0.02; In -1.43 2.30 0.17; In 1.05 -1.12 -2.43; In 2.84 2.30 -0.48; P 0.84 3.64 0.17; P 3.05 0.43 -2.22; In -1.18 -3.60 -0.54; In -3.15 -1.03 -2.12; P -3.20 -2.29 0.13"}, "saddle of the hop in another direction": {"energy_over_the_lowest_site_eV": 1.322, "nearest_neighbours_A": "1 P at 2.36, 1 In at 2.76", "height_over_the_clean_slab's_outermost_atom_A": 1.83, "most_displaced_atom_of_the_slab": "In, by 0.67 Å", "adatom's_Bader_charge_e": 0.43, "adatom's_Hirshfeld_moment_muB": 4.05, "cell's_moment_muB": 4.0, "highest_filled_and_lowest_empty_level_at_the_sampled_k_points_from_the_vacuum_eV": {"r²SCAN+rVV10": [-4.47, -3.29], "HSE06+D3(BJ)": [-4.52, -3.05]}, "adatom's_rough_share_of_the_motion_along_the_path": 0.81, "atoms_around_the_adatom_A": "Mo 0.00 0.00 0.00; P 0.97 0.24 -2.13; In -1.26 -1.34 -2.06; P -3.17 0.38 -1.82; In 3.17 -0.91 -2.49; In 0.90 1.78 -4.15"}, "other site 1": {"energy_over_the_lowest_site_eV": 0.028, "nearest_neighbours_A": "2 P at 2.31, 1 P at 2.41, 1 In at 2.84, 2 In at 2.93", "height_over_the_clean_slab's_outermost_atom_A": -0.5, "most_displaced_atom_of_the_slab": "In, by 1.34 Å, with its neighbours 1 P at 2.77, 1 P at 2.86, 1 P at 2.87, 1 Mo at 3.52 Å", "adatom's_Bader_charge_e": 0.7, "adatom's_Hirshfeld_moment_muB": 1.29, "cell's_moment_muB": 2.0, "highest_filled_and_lowest_empty_level_at_the_sampled_k_points_from_the_vacuum_eV": {"r²SCAN+rVV10": [-4.81, -4.31]}, "atoms_around_the_adatom_A": "Mo 0.00 0.00 0.00; P 1.88 -1.28 0.44; P -1.88 -1.28 0.44; P 0.00 1.30 -2.02; In 0.00 2.82 0.33; In 2.13 -0.13 -2.01; In -2.14 -0.12 -2.01; In 0.00 -3.39 0.94"}, "rearranged structure": {"energy_over_the_lowest_site_eV": -0.959, "place": "beneath the surface", "nearest_neighbours_A": "2 P at 2.39, 1 P at 2.42, 1 P at 2.43, 1 In at 3.25", "height_over_the_clean_slab's_outermost_atom_A": -2.11, "most_displaced_atom_of_the_slab": "In, by 3.35 Å, with its neighbours 1 P at 2.83, 1 P at 2.86, 1 In at 2.92, 1 P at 3.04, 1 Mo at 3.25, 1 In at 3.49 Å", "adatom's_Bader_charge_e": 0.87, "adatom's_Hirshfeld_moment_muB": 1.34, "cell's_moment_muB": 2.0, "highest_filled_and_lowest_empty_level_at_the_sampled_k_points_from_the_vacuum_eV": {"r²SCAN+rVV10": [-4.45, -4.02]}, "atoms_around_the_adatom_A": "Mo 0.00 0.00 0.00; P -1.80 1.54 -0.31; P 0.07 -1.33 1.99; P 1.90 1.48 -0.19; P 0.03 -1.15 -2.15; In -1.84 0.67 2.59; In -2.01 -2.59 1.35; In 2.29 -2.42 1.40; In -4.02 0.19 -0.25; In -2.00 -2.74 -2.32; In 2.07 -2.74 -2.29; In 4.15 0.18 -0.15"}}, "in_the_other_searches": {"PBEsol": {"lowest site": {"nearest_neighbours_A": "2 P at 2.29, 1 P at 2.36, 1 In at 2.82, 2 In at 2.90", "size_of_the_adatom's_moment_muB": 0.98}, "saddle of the easiest hop": {"nearest_neighbours_A": "1 P at 2.37, 1 P at 2.46, 1 In at 2.72, 1 In at 2.80", "size_of_the_adatom's_moment_muB": 2.97}}}, "clean_surface": {"band_edges_on_a_Γ_centred_2x2_mesh_from_the_vacuum_eV": {"r²SCAN+rVV10": [-5.41, -4.07], "HSE06+D3(BJ)": [-5.6, -3.91]}, "the_same_at_the_k_points_of_the_adatom's_runs,_which_can_miss_the_edges": {"r²SCAN+rVV10": [-5.66, -3.79], "HSE06+D3(BJ)": [-5.86, -3.61]}}, "free_atom": {"moment_muB": {"r²SCAN+rVV10": 6.0, "rev-vdW-DF2": 6.0, "PBEsol": 6.0, "HSE06+D3(BJ)": 6.0}}, "notes_on_the_results": {"doubts": ["In rev-vdW-DF2 another search's lowest site relaxed into a rearranged structure, 0.50 eV under its own. So its barriers are those of a metastable adatom.", "In PBEsol another search's lowest site relaxed into a rearranged structure, 0.54 eV under its own. So its barriers are those of a metastable adatom.", "r²SCAN+rVV10 converged on a lower minimum than the one given, which the search's last paths don't include, so it may have missed a lower site.", "The search met a structure in which the atom has gone beneath the surface, or displaced or reacted with its atoms, and which is 0.96 eV lower in r²SCAN+rVV10 and 0.79 eV lower in PBEsol. So any barriers are those of a metastable adatom, and the barrier to that structure, which wasn't calculated, may be lower.", "In r²SCAN+rVV10 a path between sites that is lower than the hop leads down into a rearranged structure, on the corrected potential. It wasn't counted as a hop, so the atom may well sink or react before it hops, and no rates are given.", "At the lowest site the atom lies within the top layers, with six or more of their atoms around it, so it is no ordinary adatom.", "For the lowest site, the program warned in HSE06+D3(BJ) that D3's coefficients switch near this geometry, which affects the adsorption energy.", "In rev-vdW-DF2 and PBEsol the spin differs between a site and its saddle. The barrier assumes that it changes freely, and a crossing of the two states elsewhere on the path could lie higher.", "The methods give the adatom unlike spins at its lowest site, with 2.8 μB in r²SCAN+rVV10, 1.0 μB in rev-vdW-DF2, 1.0 μB in PBEsol and 2.9 μB in HSE06+D3(BJ)."]}, "run_times": ["r²SCAN+rVV10 relaxation of a clean slab (60 atoms): 77 s on 16 vCPUs (AMD EPYC).", "search for sites and paths on the learned potential PET-MAD-S v1.6.0 (61 atoms): 648 s on 8 vCPUs (AMD EPYC).", "r²SCAN+rVV10 single points that steer the search in the DFT code, 37 runs (61 atoms): 99 to 613 s each on 16 vCPUs (AMD EPYC, Intel Xeon).", "search for sites and paths on the learned potential PET-OMat-S v1.0.0, corrected to the DFT points so far, 11 runs (61 atoms): 197 to 1,975 s each on 8 vCPUs (AMD EPYC, Intel Xeon).", "r²SCAN+rVV10 points that settle a minimum, and its search for lower states, in the DFT code, 8 runs (61 atoms): 273 to 1,843 s each on 16 vCPUs (AMD EPYC, Intel Xeon).", "r²SCAN+rVV10 points that settle a saddle, and its search for lower states, in the DFT code, 13 runs (61 atoms): 286 to 3,662 s each on 16 vCPUs (AMD EPYC, Intel Xeon).", "search for sites and paths on the learned potential PET-OMat-S v1.0.0, corrected to the DFT points so far, 4 runs (61 atoms): 868 to 1,477 s each on 16 vCPUs (AMD EPYC, Intel Xeon).", "r²SCAN+rVV10 single point of a clean slab, with the search for lower states, in the DFT code (60 atoms): 274 s on 16 vCPUs (Intel Xeon).", "r²SCAN+rVV10 states of a free atom in the DFT code (1 atoms): 25 s on 8 vCPUs (AMD EPYC).", "r²SCAN+rVV10 single point of a clean slab, for its band edges, in the DFT code (60 atoms): 9 s on one H200.", "r²SCAN+rVV10 single points for the adatom's vibrations in the DFT code, 3 runs (61 atoms): 164 to 173 s each on 16 vCPUs (AMD EPYC).", "rev-vdW-DF2 relaxation of a clean slab, 2 runs (60 atoms): 17 to 62 s each on 16 vCPUs (AMD EPYC).", "rev-vdW-DF2 single point of a clean slab, with the search for lower states, in the DFT code (60 atoms): 73 s on 16 vCPUs (AMD EPYC).", "rev-vdW-DF2 states of a free atom in the DFT code (1 atoms): 18 s on 8 vCPUs (AMD EPYC).", "rev-vdW-DF2 points that settle a saddle, and its search for lower states, in the DFT code, 2 runs (61 atoms): 206 to 214 s each on 16 vCPUs (AMD EPYC).", "rev-vdW-DF2 points that settle a minimum, and its search for lower states, in the DFT code, 2 runs (61 atoms): 335 to 468 s each on 16 vCPUs (Intel Xeon).", "PBEsol relaxation of a clean slab, 2 runs (60 atoms): 11 to 44 s each on 16 vCPUs (AMD EPYC).", "PBEsol single point of a clean slab, with the search for lower states, in the DFT code (60 atoms): 38 s on 16 vCPUs (AMD EPYC).", "PBEsol states of a free atom in the DFT code (1 atoms): 10 s on 8 vCPUs (AMD EPYC).", "PBEsol points that settle a saddle, and its search for lower states, in the DFT code, 3 runs (61 atoms): 175 to 187 s each on 16 vCPUs (AMD EPYC).", "PBEsol points that settle a minimum, and its search for lower states, in the DFT code, 3 runs (61 atoms): 138 to 349 s each on 16 vCPUs (AMD EPYC, Intel Xeon).", "PBEsol single points that steer the search in the DFT code, 7 runs (61 atoms): 57 to 155 s each on 16 vCPUs (AMD EPYC, Intel Xeon).", "HSE06+D3(BJ) single point of a clean slab, with the search for lower states, in the DFT code (60 atoms): 29 s on one H200.", "HSE06+D3(BJ) states of a free atom in the DFT code (1 atoms): 21 s on 8 vCPUs (AMD EPYC).", "HSE06+D3(BJ) single point of a clean slab, for its band edges, in the DFT code (60 atoms): 9 s on one H200.", "HSE06+D3(BJ) single points, with the search for lower states, in the DFT code (61 atoms): 72 s on one H200.", "rev-vdW-DF2 points that settle a minimum, and its search for lower states, in the DFT code (61 atoms): 58 s on one H100.", "PBEsol points that settle a minimum, and its search for lower states, in the DFT code (61 atoms): 50 s on one H100."]}